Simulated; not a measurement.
{"step": "As–H + H in a bond of the channel → bare As + H₂, in a cell of charge −1", "site": "a dangling bond on As, backed by two Ga and one As", "place": "1.2 Å into the GaAs from interface 1, the upper As-terminated (001) face of GaAs under Al₂O₃", "stack": "Al₂O₃ on As-terminated GaAs(001)", "series": ["H that takes the H off one passivated site (at H105, a dangling bond on As, backed by two Ga and one As) in a stack of Al₂O₃ on As-terminated GaAs(001), by that H", "the step X–H + H in a bond of the channel → bare X + H₂, in a cell of charge −1 (X is the site's own atom), at the dangling bonds in a stack of Al₂O₃ on As-terminated GaAs(001)"], "model": "The clean cell has 242 atoms and is 11.3 × 11.3 Å in the plane. It repeats 19 Å of GaAs and 12 Å of amorphous Al₂O₃, with no vacuum. The cell is a periodic stack of 19 Å of GaAs(001), at its own r²SCAN lattice in the plane, and 12 Å of amorphous Al₂O₃, of about 3.1 g/cm³. The channel's two faces have 12 As–Al and 4 As–H bonds, and 4 As–As between their own atoms. The film has just enough oxygen to close every shell. The learned potentials NEP89 and PET-MAD melted the film and cooled it over about 110 ps, with restraints that kept the faces' chosen bonds, the layers and a small dipole, and kept it from crystallising. It was chosen from several such quenches for a clean gap and a weak field in the channel, in r²SCAN. r²SCAN made and undid 24 defects in it, to let it settle, and relaxed its atoms and its period. A real interface has many local structures, and this is only one model. Its faces' As was allowed to bond to the film's metal but not to O, which sets a large dipole. Eight As atoms there are threefold. In HSE06 the film's bands, and probably its defects' levels with them, lie 1.0 eV lower against the channel than on a cation-terminated (001) face, and the barrier for electrons is 0.4 eV in place of 1.4. Measured barriers are nearer the latter.", "method": "Plane-wave PAW DFT in our DFT code, with waves that fade out about a cutoff of 510 eV and end at 561, the one k-point (¼, ¼, ¼) and 0.01 eV of Gaussian smearing. A model of springs sketched routes for this step, with its possible partners and the sides from which they meet. A learned potential followed those, and proposed 4 routes. The meta-GGA r²SCAN took a single point at each one's top, and relaxed the ends of the lowest 3, with all atoms free in a fixed lattice. It ran a climbing-image nudged elastic band of five inner images on 2 of them, and the one with about the lowest top is given, with a preference for the named bonds and for low ends. The screened hybrid HSE06 then relaxed that route's ends and band again. The values in the double range-separated hybrid HISS are single points on HSE06's structures. A charge's periodic images are removed by this study's own solution of Komsa and Pasquarello's model for layered dielectrics. A band edge is the bulk's in the same functional, lined up by the potential in its layer. Every functional's start, top and end were solved with a search for lower electronic states. This is one step at one site of one model, and another mechanism can be lower. The energies have no vibrations, tunnelling or temperature.", "known_errors": "Against 10 measured activation energies of H₂'s reaction with dangling bonds and of the H's loss, with zero-point terms, HSE06 was 0.35 eV off on average (16% of their size). That missed our marks, but beat predicting no change between like cases. The others' mean misses were: HISS 0.36 eV (17%), r²SCAN 0.39 eV (18%). At the Si and Ge of a channel, its barriers counted from H₂ in the gas were on average 0.33 eV too low (21%), and its energies to free an H atom 0.48 eV too high (18%). Some of the measured barriers count from H₂ dissolved in the oxide, which could move that first error by 0.1 eV (6%) either way. Those are all in Si, SiGe, SiC or SiO₂, and no other material's, passivant's or step's energy was checked. This stack's HSE06 barrier for holes from GaAs into amorphous Al₂O₃, as a mean over its interfaces, is 1.01 eV (36%) over the median of 3 laboratories' measurements, which span 0.7 eV. This stack's HSE06 barrier for electrons from the valence edge of GaAs into amorphous Al₂O₃, as a mean over its interfaces, is 1.87 eV (54%) under the median of 2 laboratories' measurements. In 162 cases drawn at random, a wider search from another seed found a top over 0.1 eV lower in r²SCAN for 11, by up to 1.05 eV (65% of its barrier). In 124 cases, VASP's r²SCAN barrier on the same structures differed by 0.01 eV on average (0.9%). A site alone was relaxed once from the clean stack's structure, with no search for lower forms. ", "notes": ["In HSE06 and r²SCAN H244 starts on As98 alone, and not midway in a bond.", "In HSE06 the path passes a well of at least 0.27 eV, so it is more than one step, and only one of its tops was climbed.", "The two paths differ in whether O215–Al223 changes, so some of the functionals' spread may come from that."], "conventions": "The reaction energy is the end's less the start's. Each is this route's own local minimum, with the reactants or the products side by side, and their lowest form can lie well under it. Atoms keep their numbers in the clean stack, but for added ones and the site's own H, which follow those, and z runs across the layers. Each near atom is given in one periodic image, so a bond may cross the cell's edge. An IAO charge is an atom's charge in our DFT code's intrinsic atomic orbitals. This thin cell's gap is wider than the bulk's, so it can hold a carrier on atoms that it would leave in a thick layer.", "bonds_in_HSE06": {"broken": ["As98–H244", "As99–H243", "Al180–O194", "O215–Al223"], "formed": ["As98–As99", "H243–H244"]}, "barrier_eV": {"HSE06": 1.36, "HISS": 1.5, "r²SCAN": 1.35}, "reverse_barrier_eV": {"HSE06": 1.27, "HISS": 1.3, "r²SCAN": 1.27}, "reaction_energy_eV": {"HSE06": 0.09, "HISS": 0.21, "r²SCAN": 0.08}, "eV over the neutral dangling bond alone, H₂ in the gas and an electron at the conduction edge of GaAs": {"start": {"HSE06": -1.19, "HISS": -1.58}, "top": {"HSE06": 0.17, "HISS": -0.08}, "end": {"HSE06": -1.1, "HISS": -1.37}}, "agreement_of_the_functionals": {"spread_of_the_barrier": "0.15 eV, or 11% of HSE06's barrier", "all_give_the_reaction_energy_one_sign": true}, "paths": {"HSE06": {"distance_along_it_angstrom": [0.0, 2.55, 4.64, 6.9, 9.45, 11.0, 13.53], "uncorrected_energy_eV": [0.0, 0.71, 1.31, 1.04, 1.39, 0.74, 0.09], "lengths_angstrom": {"Ga95–As98": [2.43, 2.43, 2.44, 2.57, 2.96, 2.5, 2.48], "Ga95–H244": [2.93, 2.98, 3.09, 2.5, 2.03, 3.03, 2.92], "As98–As99": [4.53, 4.79, 3.57, 2.52, 2.48, 2.47, 2.54], "As98–H244": [1.52, 1.52, 1.69, 1.52, 1.55, 1.52, 2.71], "As99–H243": [1.53, 2.37, 2.98, 2.87, 2.86, 2.79, 3.01], "Al180–O194": [2.1, 2.06, 2.09, 2.1, 2.12, 2.16, 2.69], "O215–Al223": [2.23, 2.18, 2.3, 2.33, 2.38, 2.39, 2.66], "H243–H244": [1.69, 2.32, 2.74, 4.11, 2.71, 1.79, 0.75]}}, "r²SCAN": {"distance_along_it_angstrom": [0.0, 2.66, 4.81, 7.18, 9.67, 11.13, 13.68], "uncorrected_energy_eV": [0.0, 0.42, 1.12, 1.03, 1.38, 0.72, 0.08], "lengths_angstrom": {"Ga95–As98": [2.43, 2.44, 2.44, 2.58, 2.95, 2.5, 2.47], "Ga95–H244": [2.93, 2.97, 3.11, 2.42, 2.03, 3.03, 2.94], "As98–As99": [4.53, 4.79, 3.56, 2.53, 2.5, 2.49, 2.57], "As98–H244": [1.52, 1.52, 1.75, 1.53, 1.55, 1.51, 2.72], "As99–H243": [1.53, 2.61, 2.97, 2.89, 2.87, 2.8, 3.02], "Al180–O194": [2.15, 2.1, 2.14, 2.16, 2.16, 2.23, 2.7], "H243–H244": [1.67, 2.38, 2.73, 4.23, 2.69, 1.88, 0.75]}}}, "hydrogen's_vibrations_in_r²SCAN": {"moving_atoms_with_all_others_held": ["H243", "H244"], "harmonic_modes_per_cm": {"start": [452, 485, 546, 594, 2040, 2127], "top": [56, 526, 758, 863, 1670, 1876], "end": [229, 376, 435, 610, 652, 4257]}, "note": "The top's unstable mode needs atoms that are held here, so it isn't among these, and the top's zero-point term keeps a mode too many.", "zero_point_energy_to_add_eV": {"barrier": {"H": -0.031, "D": -0.022}, "reverse_barrier": {"H": -0.05, "D": -0.035}, "reaction_energy": {"H": 0.019, "D": 0.014}}}, "rates": {"about": "Estimates as (kT/h) exp(−barrier/kT), with any zero-point term above, and with no entropy or tunnelling. They are for atoms that already lie as at that end, so the supply of a reactant isn't in them. A barrier under 0.15 eV has none, nor has a path with no top between its ends, or an end that is held or that lies over a dip. The isotope ratio is from the harmonic partition functions of the modes above. An error of 0.1 eV is a factor of 18 at 125 °C, and of 6 at 400 °C.", "forward at 125 °C": {"log10_per_second": {"HSE06": -3.9, "HISS": -5.7, "r²SCAN": -3.8}, "spread_in_decades": 1.9, "rate_over_that_with_D_for_every_moving_H": 1.2}, "forward at 400 °C": {"log10_per_second": {"HSE06": 3.2, "HISS": 2.1, "r²SCAN": 3.3}, "spread_in_decades": 1.2, "rate_over_that_with_D_for_every_moving_H": 1.1}, "reverse at 125 °C": {"log10_per_second": {"HSE06": -2.5, "HISS": -2.9, "r²SCAN": -2.5}, "spread_in_decades": 0.4, "rate_over_that_with_D_for_every_moving_H": 1.8}, "reverse at 400 °C": {"log10_per_second": {"HSE06": 4.0, "HISS": 3.8, "r²SCAN": 4.0}, "spread_in_decades": 0.2, "rate_over_that_with_D_for_every_moving_H": 1.5}}, "electrons_in_HSE06": {"gap of GaAs, eV": 1.25, "start": {"iao_charges": {"H243": -0.04, "H244": -0.01, "As99": -0.11, "Ga95": 0.1, "As98": -0.18}}, "top": {"iao_charges": {"H243": -0.27, "H244": 0.02, "As99": -0.07, "Ga95": 0.16, "As98": -0.02}, "localised orbitals over the valence edge of GaAs": [{"eV": -0.63, "spin": "both", "filling": 1.0, "largest_shares": {"As98": 0.13, "As102": 0.09, "As99": 0.08, "As6": 0.08}}]}, "end": {"iao_charges": {"H243": 0.01, "H244": 0.03, "As99": -0.08, "Ga95": 0.07, "As98": -0.17}, "localised orbitals over the valence edge of GaAs": [{"eV": -0.61, "spin": "both", "filling": 1.0, "largest_shares": {"As98": 0.22, "As84": 0.04, "As81": 0.04}}]}}, "ends_in_HSE06": {"start": [{"atom": "H243", "bonds_angstrom": {"As99": 1.53}}, {"atom": "H244", "bonds_angstrom": {"As98": 1.517}}, {"atom": "As99", "bonds_angstrom": {"H243": 1.53, "Ga92": 2.433, "Ga91": 2.471}, "bond_angles_degrees": [93.6, 95.6, 106.4]}, {"atom": "Ga95", "bonds_angstrom": {"As98": 2.435, "As85": 2.474, "As84": 2.474, "As103": 2.554}, "bond_angles_degrees": [105.7, 106.0, 108.8, 110.3, 111.6, 114.0]}, {"atom": "As98", "bonds_angstrom": {"H244": 1.517, "Ga95": 2.435, "Ga90": 2.449}, "bond_angles_degrees": [91.9, 92.8, 105.3]}], "end": [{"atom": "H243", "bonds_angstrom": {"H244": 0.751}}, {"atom": "H244", "bonds_angstrom": {"H243": 0.751}}, {"atom": "As99", "bonds_angstrom": {"Ga91": 2.494, "As98": 2.542, "Ga92": 2.578}, "bond_angles_degrees": [101.6, 105.4, 106.2]}, {"atom": "Ga95", "bonds_angstrom": {"As84": 2.447, "As98": 2.476, "As85": 2.496, "As103": 2.574}, "bond_angles_degrees": [101.7, 103.2, 108.9, 110.2, 110.3, 122.2]}, {"atom": "As98", "bonds_angstrom": {"Ga95": 2.476, "Ga90": 2.495, "As99": 2.542}, "bond_angles_degrees": [101.8, 103.5, 106.0]}]}, "near_atoms_in_HSE06_angstrom": {"start": {"H244": [-1.68, -0.08, -0.11], "As98": [-0.58, -1.11, -0.21], "Ga95": [0.78, 0.3, -1.66], "H243": [-2.77, 1.14, 0.33], "As103": [2.28, 1.77, -0.21], "H106": [1.25, -2.86, 0.1], "O164": [0.34, 1.34, 2.73], "O112": [0.71, -1.67, 2.76], "As99": [-3.76, 2.11, -0.31], "Al128": [-0.19, -0.22, 3.41], "Al192": [1.61, 2.48, 2.0], "O139": [-1.94, -0.24, 3.06], "Ga90": [-1.91, -2.5, -1.72], "As84": [-0.54, 1.84, -3.07], "Al119": [-0.84, 2.65, 2.99], "As85": [2.31, -1.05, -3.06], "Ga92": [-2.14, 3.2, -1.76], "Al134": [-0.34, -3.11, 2.82], "O183": [-2.07, -2.93, 2.55], "Al210": [-3.24, 0.99, 3.04], "O238": [-2.54, 2.58, 2.55], "O189": [0.28, 3.82, 2.29], "As81": [-3.39, -1.05, -3.09], "Ga91": [-4.85, 0.36, -1.67], "O212": [-4.43, -0.29, 2.91], "As100": [-1.11, 5.25, -0.59], "O168": [4.94, 1.21, 2.01], "Al242": [-0.56, 5.34, 1.75], "Al206": [-3.61, 4.15, 2.65], "O133": [-5.27, 3.43, 2.31], "Al223": [-5.29, 0.19, 8.76], "O194": [-5.48, -1.46, 9.25], "O215": [-5.56, 0.58, 10.94], "Al180": [-5.55, -1.38, 11.35]}, "top, those over 0.1 Å from the start": {"H244": [0.0, 0.0, 0.0], "As98": [-1.4, -0.63, -0.23], "Ga95": [0.85, 0.52, -1.76], "H243": [-0.73, 2.39, 1.04], "H106": [1.14, -2.79, -0.02], "O164": [0.49, 1.35, 2.89], "As99": [-3.03, 1.24, -0.2], "Ga90": [-2.0, -2.53, -1.84], "Al119": [-0.87, 2.61, 2.67], "Ga92": [-2.08, 3.13, -1.58], "Al210": [-3.27, 1.03, 2.93], "O238": [-2.69, 2.68, 2.58], "O189": [0.42, 3.95, 2.52], "As81": [-3.45, -1.11, -3.22], "Ga91": [-4.78, 0.21, -1.64], "Al242": [-0.51, 5.36, 1.87], "O133": [-5.28, 3.49, 2.22]}, "end, those over 0.1 Å from the start": {"H244": [-0.57, 1.93, 0.49], "As98": [-1.12, -0.63, -0.21], "Ga95": [0.65, 0.35, -1.64], "H243": [-0.53, 2.67, 0.42], "H106": [1.13, -2.86, 0.05], "As99": [-3.01, 1.07, -0.18], "Ga90": [-2.0, -2.45, -1.68], "As85": [2.21, -1.06, -2.99], "Ga92": [-2.17, 3.05, -1.61], "Al210": [-3.2, 1.01, 2.68], "O238": [-2.46, 2.68, 2.47], "O189": [0.37, 3.86, 2.34], "As81": [-3.45, -1.15, -3.19], "Ga91": [-4.81, 0.13, -1.62], "O168": [4.99, 1.2, 1.92], "O133": [-5.18, 3.43, 2.21], "Al223": [-5.25, 0.17, 8.56], "O194": [-5.43, -1.45, 8.97], "O215": [-5.56, 0.55, 11.17], "Al180": [-5.55, -1.32, 11.66]}}, "other_routes_in_r²SCAN": ["Its top lies 0.73 eV over the given one's, and in it As99–H243 doesn't change as named.", "Its start relaxed to quite another structure."], "run_times": ["r²SCAN relaxation in our DFT code (242 atoms): 146 s on 16 vCPUs (AMD EPYC).", "r²SCAN single point with a search for lower states in our DFT code, 5 runs (241 to 243 atoms): 100 to 233 s each on 32 vCPUs (AMD EPYC).", "sketches of the reaction's routes from a model of springs: 4 s on 2 vCPUs (AMD EPYC).", "searches for saddles and their ends with a learned potential, and not DFT (243 atoms): 120 s on one shared H100.", "r²SCAN single point in our DFT code, 4 runs (243 atoms): 58 to 212 s each on 16 vCPUs (AMD EPYC, AMD EPYC 9755, Intel Xeon).", "r²SCAN relaxation of a reaction's end in our DFT code, 7 runs (241 to 243 atoms): 169 to 976 s each on 16 vCPUs (AMD EPYC, Intel Xeon, Intel Xeon 6975P-C).", "r²SCAN elastic band in our DFT code, 2 runs (243 atoms): 983 to 2,187 s each on 32 vCPUs (AMD EPYC, Intel Xeon).", "HSE06 relaxation in our DFT code (242 atoms): 32 s on one H200.", "HSE06 single point with a search for lower states in our DFT code (242 atoms): 48 s on one H200.", "HSE06 relaxation of a reaction's end in our DFT code, 3 runs (241 to 243 atoms): 275 to 1,458 s each on 32 vCPUs (AMD EPYC, AMD EPYC 9755, Intel Xeon).", "HSE06 elastic band in our DFT code (243 atoms): 200 s on one H100.", "HSE06 single point with a search for lower states in our DFT code, 4 runs (241 to 243 atoms): 46 to 57 s each on one H100.", "HISS single point with a search for lower states in our DFT code, 4 runs (241 to 243 atoms): 62 to 65 s each on one H100.", "HISS single point with a search for lower states in our DFT code (242 atoms): 74 s on one H200.", "r²SCAN displacements of hydrogen in our DFT code, 3 runs (243 atoms): 498 to 1,454 s each on 16 vCPUs (Intel Xeon)."]}